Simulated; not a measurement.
{"formula": "C21H16OS", "space_group": "P-1", "property": "relaxed structure and formation energy", "method": {"name": "r²SCAN+rVV10", "program": "dft", "known_error": "On molecular and organic crystals with hydrogen in our tests, none with a Hubbard U, it put 14 formation energies 0.1 eV per atom below their measured enthalpies, and made volumes 5% too small, on average. Its competing phases and elements may have used any of our builds. Put on one zero, their energies agreed within 0.13 meV per atom in nine of ten, but about one magnetic run in fifty ended in another state."}, "notes": ["The hull is built from a list of measured and predicted phases of these elements, in the same method. Most of those were relaxed by a learned potential and then loosely by DFT, which in a few left the potential's cell as it was.", "The formation energy leaves out zero-point energy, which matters with so much hydrogen.", "The cohesive energy is relative to free atoms, and not to free molecules.", "An organic compound can lie far above the hull and still keep, since its bonds change only over high barriers.", "The groups are judged by their atoms' distances, and leave out bonds to metals.", "A label such as C1 counts that element's sites, in the structure's order.", "The formation energy is relative to graphite, H₂ molecules, O₂ molecules and orthorhombic S₈.", "Our list of phases has no other structure of this formula, so none was compared.", "In a crystal of molecules, the gap in r²SCAN+rVV10 was typically 35 to 45% narrower than by G₀W₀ in our tests."], "structure": {"cell": {"a": 8.901, "b": 9.15, "c": 11.583, "alpha": 112.58, "beta": 94.06, "gamma": 113.94}, "sites": [["C", "2i", 0.002, 0.2474, 0.4933], ["C", "2i", 0.0434, 0.2285, 0.3765], ["C", "2i", 0.0938, 0.4123, 0.604], ["C", "2i", 0.0919, 0.7694, 0.3343], ["C", "2i", 0.1185, 0.8695, 0.4648], ["C", "2i", 0.1118, 0.2478, 0.1311], ["C", "2i", 0.163, 0.6551, 0.1287], ["C", "2i", 0.1644, 0.2292, 0.0185], ["C", "2i", 0.1703, 0.8014, 0.235], ["C", "2i", 0.1768, 0.375, 0.3737], ["C", "2i", 0.2251, 0.5605, 0.6049], ["C", "2i", 0.2298, 0.3579, 0.2534], ["C", "2i", 0.2361, 0.6788, 0.0314], ["C", "2i", 0.2533, 0.9724, 0.2415], ["C", "2i", 0.2652, 0.5391, 0.4879], ["C", "2i", 0.3178, 0.8486, 0.038], ["C", "2i", 0.3263, 0.9949, 0.1434], ["C", "2i", 0.3364, 0.3196, 0.0256], ["C", "2i", 0.4037, 0.0569, 0.6651], ["C", "2i", 0.4022, 0.4495, 0.2592], ["C", "2i", 0.4549, 0.4305, 0.1467], ["H", "2i", -0.0231, 0.1788, 0.1237], ["H", "2i", 0.0223, 0.9, 0.7095], ["H", "2i", 0.0695, 0.1451, 0.9253], ["H", "2i", 0.1009, 0.5229, 0.1233], ["H", "2i", 0.2267, 0.5632, 0.9495], ["H", "2i", 0.2591, 0.0868, 0.3222], ["H", "2i", 0.2932, 0.6867, 0.6924], ["H", "2i", 0.3305, 0.9871, 0.7161], ["H", "2i", 0.3665, 0.6524, 0.4837], ["H", "2i", 0.3733, 0.8666, 0.961], ["H", "2i", 0.3872, 0.1273, 0.1485], ["H", "2i", 0.3783, 0.3034, 0.9379], ["H", "2i", 0.4103, 0.4992, 0.8455], ["H", "2i", 0.4617, 0.9814, 0.6063], ["H", "2i", 0.4968, 0.5317, 0.3525], ["H", "2i", 0.5037, 0.1892, 0.7356], ["O", "2i", 0.038, 0.4028, 0.7085], ["S", "2i", 0.2702, 0.0924, 0.5646]], "relaxed_in": "r²SCAN+rVV10", "before_relaxation": {"source": "a measured one from the Crystallography Open Database", "space_group": "P-1", "cell": {"a": 9.205, "b": 9.436, "c": 11.541, "alpha": 112.69, "beta": 94.3, "gamma": 114.76}, "sites": [["C", "2i", 0.0051, 0.25, 0.4928], ["C", "2i", 0.0485, 0.2321, 0.3774], ["C", "2i", 0.0914, 0.4126, 0.6047], ["C", "2i", 0.0931, 0.7691, 0.3373], ["C", "2i", 0.1145, 0.8662, 0.4668], ["C", "2i", 0.1181, 0.2543, 0.1314], ["C", "2i", 0.1681, 0.6623, 0.1321], ["C", "2i", 0.1717, 0.237, 0.0198], ["C", "2i", 0.1721, 0.8029, 0.2387], ["C", "2i", 0.1785, 0.3773, 0.376], ["C", "2i", 0.2193, 0.5599, 0.607], ["C", "2i", 0.2329, 0.3608, 0.2556], ["C", "2i", 0.2391, 0.6882, 0.036], ["C", "2i", 0.2503, 0.9701, 0.2453], ["C", "2i", 0.2616, 0.54, 0.4922], ["C", "2i", 0.3153, 0.854, 0.0432], ["C", "2i", 0.3211, 0.9948, 0.1487], ["C", "2i", 0.3399, 0.3253, 0.0304], ["C", "2i", 0.3985, 0.0597, 0.6668], ["C", "2i", 0.4019, 0.4499, 0.2642], ["C", "2i", 0.4545, 0.4318, 0.1527], ["H", "2i", 0.005, 0.1946, 0.1234], ["H", "2i", 0.0081, 0.8751, 0.6981], ["H", "2i", 0.0943, 0.1659, 0.9376], ["H", "2i", 0.1169, 0.5504, 0.1261], ["H", "2i", 0.2358, 0.5938, 0.966], ["H", "2i", 0.2546, 0.0652, 0.3153], ["H", "2i", 0.2739, 0.6671, 0.6825], ["H", "2i", 0.337, 0.9957, 0.71], ["H", "2i", 0.3476, 0.6364, 0.4907], ["H", "2i", 0.3624, 0.8711, 0.978], ["H", "2i", 0.373, 0.1064, 0.1542], ["H", "2i", 0.3756, 0.3129, 0.9556], ["H", "2i", 0.4325, 0.5085, 0.8399], ["H", "2i", 0.4451, 0.9955, 0.6112], ["H", "2i", 0.4801, 0.5223, 0.346], ["H", "2i", 0.4868, 0.1728, 0.7311], ["O", "2i", 0.0337, 0.4024, 0.7087], ["S", "2i", 0.2616, 0.0882, 0.5699]]}}, "values": {"formation_energy_eV_per_atom": -0.024, "energy_above_hull_meV_per_atom": 174, "cohesive_energy_eV_per_atom": 5.28, "band_gap_eV": 2.76, "gap_is_direct": false, "least_direct_gap_eV": 2.79, "density_g_per_cm3": 1.37, "volume_Å3_per_atom": 9.83, "magnetic_order": "none", "covalent_groups_of_non_metals_per_formula_unit": {"C21H16OS": 1}, "dimensions_of_bonding": 0, "is_polar": false, "nearest_neighbours_Å": {"C–H": 1.08, "C–O": 1.36, "C–C": 1.38, "C–S": 1.75}, "neighbours": {"C1, C9, C10 and C12": "3 C at 1.39 to 1.47 Å", "C2, C6, C7, C8, C11, C13, C14, C15, C16, C17, C18, C20 and C21": "1 H at 1.08 Å and 2 C at 1.38 to 1.41 Å (C–C–C 116 to 122°)", "C3 and C4": "1 O at 1.36 to 1.38 Å and 2 C at 1.38 to 1.45 Å", "C5": "2 C at 1.38 and 1.44 Å (106° apart) and 1 S at 1.75 Å", "C19": "3 H at 1.09 Å and 1 S at 1.81 Å", "H1, H2, H3, H4, H5, H6, H7, H8, H9, H10, H11, H12, H13, H14, H15 and H16": "1 C at 1.08 to 1.09 Å", "O": "2 C at 1.36 and 1.38 Å (107° apart)", "S": "2 C at 1.75 and 1.81 Å (99° apart)"}, "lowest_mixture_of_other_formulas": [{"formula": "CH4", "space_group": "I-43m", "share_of_atoms": 0.449, "formation_energy_eV_per_atom": -0.258, "structure_is_from": "the Materials Project"}, {"formula": "C", "share_of_atoms": 0.449}, {"formula": "H2O", "space_group": "R-3", "share_of_atoms": 0.077, "formation_energy_eV_per_atom": -1.067, "structure_is_from": "the Materials Project"}, {"formula": "S", "share_of_atoms": 0.026}], "energy_above_that_mixture_meV_per_atom": 174}, "measured": ["Measured at 120 K: a = 9.205 Å, b = 9.436 Å, c = 11.541 Å, α = 112.69°, β = 94.30° and γ = 114.76° (Choi et al., Acta Crystallographica E, 2006; COD 2211197). The relaxed volume is 4.8% smaller. In the measured cell, the relaxed fractional coordinates put every atom but H within 0.11 Å of its measured place, and every H within 0.25 Å. A measured place of H is often rough, above all where it was found with X-rays, which hardly see H and put it too near the atom that it is bonded to."], "notes_on_the_results": {"notes": ["DFT reaches this structure both by itself and after a learned potential has taken the relaxation's first steps. No distortion of lower symmetry was looked for, except any that an order of spins or orbitals brings, so the crystal may be unstable against one.", "The strongest bonds, judged by their lengths, form separate C₂₁H₁₆OS groups, and the shortest contact between those is H–H at 2.23 Å. Between atoms other than H it is C–C at 3.31 Å.", "No moments survive from a start with parallel spins.", "The band gap is indirect, from the zone-boundary point k = (0, 0.5, 0) to a point near k = (0.14, −0.35, 0.16). At their nearest, the two edges' k-points lie 0.26 Å⁻¹ apart. The least direct gap lies at a point near k = (0.04, −0.4, 0.08). Here k is in the reciprocal axes of the conventional cell."]}, "run_times": {"relaxation_and_ground_state": ["The learned potential PET-MAD, first guess at the structure, which DFT may not use (78 atoms): 74 s on 4 vCPUs (AMD EPYC).", "r²SCAN+rVV10 single point, 2 runs (78 atoms, 12 k-points, spin-polarised): 40 to 41 s each on 16 vCPUs (Intel Xeon).", "r²SCAN+rVV10 relaxation, 4 runs (78 atoms): from 17 s (12 k-points, 2 steps) to 94 s (12 k-points, 14 steps) on 16 vCPUs (Intel Xeon), summing to 4.4 min.", "r²SCAN+rVV10 single point with band energies, 3 runs (78 atoms, 12 k-points): from 20 s (bands at 15 k-points) to 55 s (bands at 70 k-points) on 16 vCPUs (Intel Xeon), summing to 2.0 min.", "Together these used 2.2 vCPU-hours."]}}